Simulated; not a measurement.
{"formula": "VCr2B6", "space_group": "P6/mmm", "property": "optical response and colour of a metal", "method": {"name": "r²SCAN", "program": "dft", "known_error": "In our tests on 21 metals, its reflectance near 633 nm missed the measured one by 4 percentage points in the median, but by 19 to 28 in copper, TiN and AuAl₂, and in an earlier test by 38 in VN."}, "notes": ["The spectrum is that of independent particles, without local fields or spin–orbit coupling. The free electrons' damping isn't calculated, but taken as 0.1 eV. The transitions between bands are smeared by 0.1 eV, and their lifetimes, which would smooth peaks and dips, are left out.", "A reflectance is a flat surface's at normal incidence, and the colour is that of its mirror reflection in daylight. They and ε are means over polarisations. The film is free-standing and has that mean ε, and the sunlight is AM1.5G. The sphere is far smaller than the wavelength, and a value for a range is a mean over photon energy.", "These are the figures of the magnetic order that is given, and can change much with that order. The plasma energy and colour can be far off if the moments are false.", "The lowest plasmon is taken as the first energy at which ε₁ rises through zero with an ε₂ under 2, or under 5 if that zero is sharp. The strongest peak of energy loss can lie far higher. Over 8 eV ε₁ often grazes zero, so the plasmon can be many eV wide, and another zero could have counted. Its energy hasn't been tested against measurement.", "The remaining notes are on the crystal's structure and ground state.", "r²SCAN can give a metal moments that are too large, or that the real one lacks, and can choose the wrong order."], "values": {"unscreened_plasma_energy_of_free_electrons_eV": 3.59, "least_unscreened_plasma_energy_over_polarisations_eV": 2.86, "polarisation_of_plasmon_and_onset": "along c", "lowest_plasmon_eV": 11.4, "interband_onset_eV": null, "reflectance_percent": {"450 nm": 44, "550 nm": 57, "633 nm": 59, "650 nm": 60}, "permittivity_at_633_nm": {"ε1": -4.4, "ε2": 23}, "interband_ε2": {"0.5 eV": 58, "0.75 eV": 59, "1 eV": 52, "1.25 eV": 31, "1.5 eV": 29, "2 eV": 22, "3 eV": 13, "5 eV": 8.8}, "plasmonic_quality_−ε1/ε2_at_633_nm": 0.2, "colour_CIELAB": {"L*": 80, "a*": -1, "b*": 10, "C*": 10}, "sunlight_absorbed_by_an_opaque_piece_percent": 41, "daylight_through_a_10_nm_film_percent": 24, "width_of_hyperbolic_range_eV": 0.0, "absorption_of_a_small_sphere_in_water_um2_per_um3": {"400 to 700 nm": 16, "700 to 1350 nm": 4.2}, "mean_interband_ε2_from_800_to_2500_nm": 46}, "structure": {"cell": {"a": 5.143, "c": 3.066}, "sites": [["V", "1a", 0, 0, 0], ["Cr", "2c", "1/3", "2/3", 0], ["B", "6k", 0.3339, 0, 0.5]], "relaxed_in": "r²SCAN", "starting_structure": "a calculated one from the Alexandria database"}, "ground_state": {"method": "r²SCAN", "program": "dft", "energy_above_hull_meV_per_atom": 0, "magnetic_order": "antiferromagnetic"}, "notes_on_the_results": {"notes": ["The free electrons' plasma energy is 3.59 eV (2.9 across c and 4.7 along c). The plasmon is given for light polarised along c, where the crystal conducts best. That polarisation's ε₁ first rises through zero at 0.49 eV, but with an ε₂ of 67 that is too damped to count as a plasmon. The lowest zero that is sharp, or has little loss, is the plasmon at 11.40 eV.", "For light polarised along c, the ε₂ of the transitions between bands is already over 1 at 0.3 eV, the lowest energy that is looked at, so no onset is given. A clear window, in which it stays under 1 just above the plasmon, is looked for only where the plasmon lies under 5 eV.", "At 633 nm, depending on the polarisation, it reflects 56% across c and 65% along c, a contrast of 10 points by the unrounded values.", "The absorption of a small sphere of it in water has no strong, clear peak between 0.5 and 5 eV, but rises to 48 μm² per μm³ by 5 eV. The sphere's plasmon needs ε₁ near −3.5 and a small ε₂.", "From 2.61 eV to 3.98 eV, ε₁ is negative for one polarisation and positive for another, and that is the widest of several such stretches. But to count as hyperbolic it has to be larger in size than ε₂ in both, and no such range is 0.05 eV wide. Within that stretch it comes nearest at 2.80 eV, where ε is 4.0 + 9.9i across c and −5.7 + 14i along c."]}, "run_times": {"this_property": ["r²SCAN single point with independent-particle optics (9 atoms, 1,600 k-points, 74 bands, k·p interpolation between the k-points, spin-polarised): 1.9 min on 4 vCPUs (Intel Xeon)."]}}